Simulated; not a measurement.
{"formula": "K2Al2O(OH)6", "space_group": "Aea2", "property": "band gap", "method": {"name": "HSE06, without phonons or spin–orbit coupling, but for the values that name the coupling", "program": "dft"}, "structure": {"cell": {"a": 10.092, "b": 7.53, "c": 9.983}, "sites": [["K", "8b", 0.1988, 0.03, 0], ["Al", "8b", 0.0063, 0.2099, 0.263], ["O", "4a", 0, 0, 0.195], ["O", "8b", 0.0663, 0.2218, 0.429], ["O", "8b", 0.1207, 0.3338, 0.164], ["O", "8b", 0.147, 0.1769, 0.7569], ["H", "8b", 0.0086, 0.1816, 0.5002], ["H", "8b", 0.1278, 0.4578, 0.1938], ["H", "8b", 0.2257, 0.2407, 0.7262]], "relaxed_in": "r²SCAN", "starting_structure": "a calculated one from the Open Quantum Materials Database"}, "values": {"band_gap_eV": 6.4, "gap_type": "direct", "valence_top_at": "Γ", "conduction_bottom_at": "Γ", "least_direct_gap_eV": 6.4, "band_gap_with_spin_orbit_eV": 6.4}, "ground_state": {"method": "r²SCAN", "program": "dft", "energy_above_hull_meV_per_atom": 0, "band_gap_eV": 5.26, "magnetic_order": "none"}, "notes_on_the_results": {"notes": ["Spin–orbit coupling doesn't change the gap in r²SCAN on this structure, and so is taken not to change HSE06's."], "on_the_method": {"known_error": "In our tests on 19 crystals other than halides to which it gave over 6 eV, HSE06 missed the measured gap, mostly an edge of absorption, by 0.65 eV on average, and was usually too narrow."}}, "run_times": {"this_property": ["HSE06 single point with band energies (34 atoms, 16 k-points, bands at 3 k-points): 17 s on 16 vCPUs (AMD EPYC).", "r²SCAN+SOC single point with band energies (34 atoms, 32 k-points, with a search for the band edges over many further k-points): 47 s on 16 vCPUs (AMD EPYC).", "Together these used 17 vCPU-minutes.", "Of these, the runs added for a study of the band edges with spin–orbit coupling (methods run: r²SCAN+SOC) used 13 vCPU-minutes.", "A calculation may also rest on runs that weren't added for it."]}}